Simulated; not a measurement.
{"formula": "Fe2Al3Si", "space_group": "Fd-3m", "property": "surface energy and work function", "of": {"face": "(1 0 0)", "terminations": ["half a plane of Al, with Al at 0.52 Å beneath it as cut", "half a plane of Al, with Al at 0.52 Å beneath it as cut"]}, "method": {"name": "r²SCAN on a slab", "program": "dft", "known_error": "In our r²SCAN tests on four faces of Fe and Ni, work functions were 0.25 to 1.0 eV too low, and Fe's mean surface energy matched measurement; other magnets' are untested."}, "notes": ["The slab was started in the crystal's magnetic order, and no other was tried at the face.", "The surface stress is rough: in our test on one face of a metal, it went from 0.8 to 1.9 N/m with the mesh and the thickness.", "The moments are sizes, for each element's outermost atoms, however deep those lie. Each is within a sphere whose radius is about 0.4 of its atom's shortest bond, so a change in that bond at the face changes the value by that alone.", "The cut leaves half of one plane on each side, and a face that ends in a whole plane can have very different values.", "The cut breaks 20.9 Fe–Al (2.47 to 2.62 Å), 13.9 Al–Al (2.78 Å), 13.9 Al–Si (2.65 Å), 7.0 Fe–Fe (2.72 Å) and 7.0 Fe–Si (2.36 Å) bonds per nm², besides 10.4 Al–Al (3.06 Å) contacts, for the two new faces together.", "The slab's two sides end in the same planes, but their atoms may lie differently, so its energy and stress are their means, and any pair of numbers has one for each.", "The slab is bare and stoichiometric. A learned potential (PET-OMat) chose its cut and starting positions, from which r²SCAN relaxed it, with its middle held. A reconstruction may have been missed, and no other thickness was tried.", "The remaining notes are on the crystal's structure and ground state.", "r²SCAN puts the magnetic metals Cr, Fe and Co too low in energy beside many of their compounds, so one that has been made can seem unstable, most of all where that element is among its competing phases.", "r²SCAN can give a metal moments that are too large, or that the real one lacks, and can choose the wrong order."], "values": {"mean_surface_energy_J_per_m2": 1.78, "work_function_eV": [4.39, 4.34], "mean_tensile_surface_stress_averaged_over_directions_N_per_m": 1.0, "outer_atoms_move_out_from_slab_middle_A": [{"Al": -0.07}, {"Al": -0.13}], "moment_within_spheres_of_topmost_atoms_μB": [{"Fe": 1.85}, {"Fe": 1.8}], "their_moment_within_spheres_in_the_crystal_μB": [{"Fe": 1.27}, {"Fe": 1.27}]}, "structure": {"origin_choice": 2, "cell": {"a": 10.727}, "sites": [["Fe", "32e", 0.2148, 0.2148, 0.2148], ["Al", "48f", 0.4232, 0.125, 0.125], ["Si", "16c", 0, 0, 0]], "relaxed_in": "r²SCAN", "starting_structure": "a calculated one from the Materials Project", "slab": {"atoms": 48, "thickness_A": 10.7, "surface_cell": {"a": 7.58, "b": 7.58, "gamma": 90.0}}}, "ground_state": {"method": "r²SCAN", "program": "dft", "energy_above_hull_meV_per_atom": 8, "magnetic_order": "antiferromagnetic"}, "notes_on_the_results": {"notes": ["Another cut of this face gives 1.69 J/m², as the mean of its two sides."]}, "run_times": {"this_property": ["The learned potential PET-OMat, first guess at the structure, which DFT may not use (24 atoms): 8 s on 4 vCPUs (AMD EPYC).", "The learned potential PET-OMat, screening and relaxations of candidate slabs, 4 runs: from 63 s (at most 96 atoms, 1 face) to 3.1 min (at most 96 atoms, 4 faces) on 16 vCPUs (AMD EPYC), summing to 6.8 min.", "r²SCAN relaxation in a fixed cell, 6 runs (spin-polarised, cell with vacuum): from 13 min (48 atoms, 25 k-points, 10 steps) to 2.0 h (96 atoms, 15 k-points, 10 steps) on 16 vCPUs, summing to 3.7 h.", "r²SCAN single point, 8 runs (spin-polarised): from 3.4 min (48 atoms, 64 k-points, cell with vacuum) to 34 min (72 atoms, 48 k-points, cell with vacuum) on 16 vCPUs, summing to 1.7 h.", "r²SCAN single point, 2 runs (spin-polarised): 18 min (96 atoms, 40 k-points, cell with vacuum) and 55 min (48 atoms, 440 k-points) on 32 vCPUs.", "Together these used 126 vCPU-hours.", "These runs were for 6 cuts of its faces together."]}}